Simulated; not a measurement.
{"formula": "Na2CdThS4", "space_group": "P2/m", "property": "Bader charges", "method": {"name": "r²SCAN, with Bader's analysis of the density", "program": "our DFT code", "known_error": "In our tests on over 100 crystals, our DFT code's and VASP's mean charges of an element differed by 0.01 e in the median, and by about 0.3 e at most, in perchlorates, where our DFT code's match a calculation with all the electrons."}, "notes": ["Sites are numbered by element in the order of the structure's list, and are given only where an element's atoms differ by 0.05 e or more.", "A Bader charge is not an oxidation state: in a salt it's usually smaller, and in an alloy it also counts how the atoms share the space.", "Our own script averages the atoms' charges, and gives any maximum of the density on a bond between two like atoms of a non-metal or metalloid to those atoms.", "The values leave out spin–orbit coupling.", "The remaining notes are on the crystal's structure and ground state.", "The gap in r²SCAN is typically 20 to 30% too narrow, by our tests."], "structure": {"cell": {"a": 6.818, "b": 4.068, "c": 7.103, "beta": 109.7}, "sites": [["Na", "1a", 0, 0, 0], ["Na", "1e", 0.5, 0.5, 0], ["Cd", "1f", 0, 0.5, 0.5], ["Th", "1g", 0.5, 0, 0.5], ["S", "2m", 0.2372, 0, 0.7246], ["S", "2n", 0.2606, 0.5, 0.2603]], "relaxed_in": "r²SCAN", "starting_structure": "a calculated one from the Alexandria database"}, "values": {"mean_charges_e": {"Na": 0.87, "Cd": 1.0, "Th": 2.37, "S": -1.28}, "charges_of_unlike_sites_e": {"S1": -1.24, "S2": -1.31}, "mean_basin_volumes_Å3": {"Na": 9.4, "Cd": 17.4, "Th": 20.5, "S": 32.2}}, "ground_state": {"method": "r²SCAN", "program": "our DFT code", "energy_above_hull_meV_per_atom": 41, "magnetic_order": "none"}, "run_times": {"this_property": ["Our DFT code, r²SCAN single point with Bader charges (8 atoms, 224 k-points): 17 s on 4 vCPUs (Intel Xeon)."]}}